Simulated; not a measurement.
{"material": "CaSnO₃/PbHfO₃ on NdScO₃(001)", "family": "junctions of perovskite oxides", "design": {"substrate": "NdScO3", "face": "001", "first": "CaSnO3", "second": "PbHfO3"}, "junction": "CaSnO₃/PbHfO₃ on NdScO₃(001)", "structure": "perovskite", "substrate": "NdScO₃", "face": "(001)", "method": {"program": "dft", "version": "0.2.0 for most permittivities and relaxations of superlattices", "settings": "PAW at 520 eV. Each layer is relaxed in r²SCAN as a strained bulk crystal. Its band edges are those of a dielectric-dependent hybrid, which is PBE0 with its share of exact exchange set once to the inverse of the layer's electronic permittivity in r²SCAN. r²SCAN adds the shifts from a finer k-mesh and from spin–orbit coupling. The potentials at the atoms of an r²SCAN superlattice line up the two layers, whose middles are held while the interfaces relax, and the barriers are the mean of its two interfaces'."}, "check_against_measurements": {"summary": "The barrier for holes was compared with five measured junctions (Schafranek et al., 2011; Treske et al., 2015; Baniecki et al., 2017; Kim et al., 2019; Hoffmann et al., 2026), which are too few for a verdict. Two of the five are photoemission values that their authors think 0.3 and 0.4 eV too small, and two more junctions were left out since laboratories disagree. Its mean error was 0.58 eV in a value, more than the measured values' mean size of 0.34 eV, and 0.43 eV in a change between two junctions, which beats predicting no change (0.73 eV) only through one of the five. Two barriers calculated as 1.1 eV were measured as 0.16 and 0.30 eV, and one calculated as −0.54 eV as 0.15 eV. HSE06, which hadn't been chosen beforehand, did better on the same five, with 0.37 eV in a value and 0.16 eV in a change. The barrier for electrons did worse than predicting no change, with a mean error of 1.2 eV on six junctions, whose values were derived from valence offsets and gaps, or from tunnelling fits that their authors call underestimates (Kim et al., 2017 and 2019; Cho et al., 2021). Alloys and the gaps are unchecked.", "properties": {"barrier for holes": {"bar": "missed, with too few cases, an error in a change of 0.43 eV, against a bar of 0.35 and 0.73 for predicting no change, and an error in a value of 0.58 eV, against a bar of 0.17", "least_change_taken_as_resolved": "0.75 eV"}}, "failed": {"barrier for electrons": "an error in a change of 0.83 eV, against a bar of 0.13 and 0.27 for predicting no change"}}, "warnings": "An alloy is one small ordered cell, the interfaces are undoped, and the atoms don't vibrate. Whether a layer could be grown, or would relax its strain, separate or take another structure, is untested. Each bulk layer keeps a centre of inversion, so a ferroelectric is calculated unpolarised. The superlattice's free planes can polarise. In five junctions with a titanate, barring their moves in the plane changed the r²SCAN line-up by up to 0.05 eV. Relaxed in the DFT code's r²SCAN, eleven alloys' lattice constants lay from 0.1% below to 0.8% above the interpolated ones, so an alloy's strains can be out by that much. Two B cations in equal amounts are in rock-salt order, whose gap may be far from a random alloy's. The layers share an AO plane at one interface and a BO₂ plane at the other, and the barriers are the mean of the two. Those planes leave no charge even where the cations' valences differ, so any electron gas is left out.", "definitions": "The barrier for electrons is the second layer's conduction edge less the first's, and that for holes is the first's valence edge less the second's. Of the four methods, the last is the result, and the only one that the check against measurements speaks of. The substrate only sets the lattice in the plane. Strain is positive under tension, against a lattice that in an alloy is interpolated linearly between calculated ones.", "barriers_from_the_first_layer_into_the_second_eV": {"r²SCAN": {"electrons": 0.432, "holes": -0.747}, "HSE06": {"electrons": 0.424, "holes": -1.086}, "dielectric-dependent hybrid": {"electrons": 0.227, "holes": -1.477}, "that hybrid with spin–orbit coupling": {"electrons": -0.123, "holes": -1.472}}, "calculated_alignment": "straddling (type I)", "layers": [{"material": "CaSnO₃", "is_an_ordered_model_of_an_alloy": false, "strains_along_the_cell_vectors_in_the_plane_percent": [1.61, 1.61], "principal_strains_in_the_plane_percent": [1.61, 1.61], "strain_along_the_growth_percent": -1.16, "mean_bonds_A": {"Sn–O": 2.076}, "mean_B_O_B_angles_degrees": {"in the plane": 148.6, "across the plane": 144.2}, "electronic_permittivity_r2scan": 3.98, "share_of_exact_exchange": 0.251, "orbitals_of_the_edges_r2scan": {"valence": {"O 2p": 0.991, "Sn 4d": 0.006}, "conduction": {"O 2s": 0.236, "O 2p": 0.239, "Sn 5s": 0.381, "Ca 3s": 0.006, "Ca 4s": 0.137}}, "gap_eV": {"r²SCAN": 3.069, "HSE06": 3.958, "dielectric-dependent hybrid": 4.69, "that hybrid with spin–orbit coupling": 4.693}, "structure_before_relaxing_A": {"symbols": ["O", "O", "O", "O", "O", "O", "O", "O", "O", "O", "O", "O", "Sn", "Sn", "Sn", "Sn", "Ca", "Ca", "Ca", "Ca"], "cell": [[5.683, 0.0, 0.0], [0.0, 5.683, 0.0], [0.0, 0.0, 7.833609]], "positions": [[1.278675, 1.562825, -0.195857], [4.120175, 1.278675, 0.195857], [1.562825, 4.404325, -0.195857], [4.404325, 4.120175, 0.195857], [0.284125, 0.0, 1.958402], [2.557375, 2.8415, 1.958402], [1.278675, 1.562825, 4.112662], [4.120175, 1.278675, 3.720947], [1.562825, 4.404325, 4.112662], [4.404325, 4.120175, 3.720947], [-0.284125, 0.0, 5.875207], [3.125625, 2.8415, 5.875207], [0.0, 0.0, 0.0], [2.8415, 2.8415, 0.0], [0.0, 0.0, 3.916804], [2.8415, 2.8415, 3.916804], [2.8415, 0.0, 1.958402], [0.0, 2.8415, 1.958402], [2.8415, 0.0, 5.875207], [0.0, 2.8415, 5.875207]]}, "structure_after_relaxing_A": {"symbols": ["O", "O", "O", "O", "O", "O", "O", "O", "O", "O", "O", "O", "Sn", "Sn", "Sn", "Sn", "Ca", "Ca", "Ca", "Ca"], "cell": [[5.683, 0.0, 0.0], [0.0, 5.683, 0.0], [0.0, 0.0, 7.817549]], "positions": [[1.146789, 1.685849, 7.40075], [3.988289, 1.155651, 0.4168], [1.694711, 4.527349, 7.40075], [4.536211, 3.997151, 0.4168], [0.590852, 0.222163, 1.954387], [2.250648, 3.063663, 1.954387], [1.146789, 1.685849, 4.325575], [3.988289, 1.155651, 3.491975], [1.694711, 4.527349, 4.325575], [4.536211, 3.997151, 3.491975], [5.092148, -0.222163, 5.863162], [3.432352, 2.619337, 5.863162], [0.0, -0.0, -0.0], [2.8415, 2.8415, -0.0], [0.0, -0.0, 3.908775], [2.8415, 2.8415, 3.908775], [2.903618, -0.272149, 1.954387], [-0.062118, 2.569351, 1.954387], [2.779382, 0.272149, 5.863162], [0.062118, 3.113649, 5.863162]]}}, {"material": "PbHfO₃", "is_an_ordered_model_of_an_alloy": false, "strains_along_the_cell_vectors_in_the_plane_percent": [-2.25, -2.25], "principal_strains_in_the_plane_percent": [-2.25, -2.25], "strain_along_the_growth_percent": 2.29, "mean_bonds_A": {"Hf–O": 2.075}, "mean_B_O_B_angles_degrees": {"in the plane": 155.3, "across the plane": 168.9}, "electronic_permittivity_r2scan": 5.83, "share_of_exact_exchange": 0.171, "orbitals_of_the_edges_r2scan": {"valence": {"O 2p": 0.758, "Pb 6s": 0.235}, "conduction": {"O 2s": 0.147, "O 2p": 0.052, "Hf 5s": 0.01, "Hf 5d": 0.044, "Pb 6p": 0.743}}, "gap_eV": {"r²SCAN": 2.753, "HSE06": 3.296, "dielectric-dependent hybrid": 3.44, "that hybrid with spin–orbit coupling": 3.099}, "structure_before_relaxing_A": {"symbols": ["O", "O", "O", "O", "O", "O", "O", "O", "O", "O", "O", "O", "Hf", "Hf", "Hf", "Hf", "Pb", "Pb", "Pb", "Pb"], "cell": [[5.683, 0.0, 0.0], [0.0, 5.683, 0.0], [0.0, 0.0, 8.335198]], "positions": [[1.278675, 1.562825, -0.208386], [4.120175, 1.278675, 0.208386], [1.562825, 4.404325, -0.208386], [4.404325, 4.120175, 0.208386], [0.284142, 0.0, 2.083799], [2.557358, 2.8415, 2.083799], [1.562825, 1.278675, 4.375985], [4.404325, 1.562825, 3.959213], [1.278675, 4.120175, 4.375985], [4.120175, 4.404325, 3.959213], [-0.284142, 0.0, 6.251398], [3.125642, 2.8415, 6.251398], [0.0, 0.0, 0.0], [2.8415, 2.8415, 0.0], [0.0, 0.0, 4.167599], [2.8415, 2.8415, 4.167599], [2.8415, 0.0, 2.083799], [0.0, 2.8415, 2.083799], [2.8415, 0.0, 6.251398], [0.0, 2.8415, 6.251398]]}, "structure_after_relaxing_A": {"symbols": ["O", "O", "O", "O", "O", "O", "O", "O", "O", "O", "O", "O", "Hf", "Hf", "Hf", "Hf", "Pb", "Pb", "Pb", "Pb"], "cell": [[5.683, 0.0, 0.0], [0.0, 5.683, 0.0], [0.0, -0.049629, 8.410313]], "positions": [[1.119635, 1.671623, 8.300074], [3.961135, 1.120249, 0.110239], [1.721865, 4.513123, 8.300074], [4.563365, 3.961749, 0.110239], [0.204695, -0.012407, 2.102578], [2.636805, 2.829093, 2.102578], [1.721865, 1.095434, 4.315395], [4.563365, 1.696437, 4.094918], [1.119635, 3.936934, 4.315395], [3.961135, 4.537937, 4.094918], [5.478305, -0.037221, 6.307735], [3.046195, 2.804279, 6.307735], [-0.0, 0.0, 0.0], [2.8415, 2.8415, 0.0], [0.0, -0.024814, 4.205156], [2.8415, 2.816686, 4.205156], [2.781448, -0.012407, 2.102578], [0.060052, 2.829093, 2.102578], [2.901552, -0.037221, 6.307735], [-0.060052, 2.804279, 6.307735]]}}], "superlattice": {"thicknesses_A": {"CaSnO₃": 21.5, "PbHfO₃": 27.3}, "atoms_held": [1, 3, 6, 8, 11, 14, 17, 20, 23, 26, 29, 31, 34, 36, 39, 42, 45, 48, 51, 53, 56, 59, 63, 66, 70, 73, 76, 79, 82, 85, 89, 92, 95, 98, 102, 105, 108, 111, 115, 118], "structure_before_relaxing_A": {"symbols": ["O", "O", "O", "O", "O", "O", "O", "O", "O", "O", "O", "O", "O", "O", "O", "O", "O", "O", "O", "O", "O", "O", "O", "O", "O", "O", "O", "O", "O", "O", "O", "O", "O", "Sn", "Sn", "Sn", "Sn", "Sn", "Sn", "Sn", "Sn", "Sn", "Sn", "Sn", "Ca", "Ca", "Ca", "Ca", "Ca", "Ca", "Ca", "Ca", "Ca", "Ca", "Ca", "O", "O", "O", "O", "O", "O", "O", "O", "O", "O", "O", "O", "O", "O", "O", "O", "O", "O", "O", "O", "O", "O", "O", "O", "O", "O", "O", "O", "O", "O", "O", "O", "O", "O", "O", "O", "O", "O", "O", "Hf", "Hf", "Hf", "Hf", "Hf", "Hf", "Hf", "Hf", "Hf", "Hf", "Hf", "Hf", "Hf", "Pb", "Pb", "Pb", "Pb", "Pb", "Pb", "Pb", "Pb", "Pb", "Pb", "Pb", "Pb", "Pb"], "cell": [[5.683, 0.0, 0.0], [0.0, 5.683, 0.0], [0.0, -0.161294, 48.831777]], "positions": [[1.146789, 1.524555, 48.414978], [1.146789, 1.685849, 7.40075], [1.146789, 1.685849, 15.218299], [3.988289, 1.155651, 8.234349], [3.988289, 1.155651, 16.051898], [1.694711, 4.366055, 48.414978], [1.694711, 4.527349, 7.40075], [1.694711, 4.527349, 15.218299], [4.536211, 3.997151, 8.234349], [4.536211, 3.997151, 16.051898], [0.590852, 0.222163, 1.954387], [0.590852, 0.222163, 9.771936], [0.590852, 0.222163, 17.589485], [2.250648, 3.063663, 1.954387], [2.250648, 3.063663, 9.771936], [2.250648, 3.063663, 17.589485], [1.146789, 1.685849, 4.325575], [1.146789, 1.685849, 12.143124], [1.146789, 1.685849, 19.960673], [3.988289, 1.155651, 3.491975], [3.988289, 1.155651, 11.309524], [3.988289, 1.155651, 19.127073], [1.694711, 4.527349, 4.325575], [1.694711, 4.527349, 12.143124], [1.694711, 4.527349, 19.960673], [4.536211, 3.997151, 3.491975], [4.536211, 3.997151, 11.309524], [4.536211, 3.997151, 19.127073], [5.092148, 5.460837, 5.863162], [5.092148, 5.460837, 13.680711], [3.432352, 2.619337, 5.863162], [3.432352, 2.619337, 13.680711], [3.432352, 2.619337, 21.49826], [0.0, 0.0, -0.0], [0.0, 0.0, 7.817549], [0.0, 0.0, 15.635098], [2.8415, 2.8415, 7.817549], [2.8415, 2.8415, 15.635098], [0.0, 0.0, 3.908775], [0.0, 0.0, 11.726324], [0.0, 0.0, 19.543873], [2.8415, 2.8415, 3.908775], [2.8415, 2.8415, 11.726324], [2.8415, 2.8415, 19.543873], [2.903618, 5.410851, 1.954387], [2.903618, 5.410851, 9.771936], [2.903618, 5.410851, 17.589485], [5.620882, 2.569351, 1.954387], [5.620882, 2.569351, 9.771936], [5.620882, 2.569351, 17.589485], [2.779382, 0.272149, 5.863162], [2.779382, 0.272149, 13.680711], [0.062118, 3.113649, 5.863162], [0.062118, 3.113649, 13.680711], [0.062118, 3.113649, 21.49826], [1.119635, 1.708844, 23.490599], [1.119635, 1.659215, 31.900912], [1.119635, 1.609586, 40.311225], [3.961135, 1.107841, 23.711077], [3.961135, 1.058212, 32.12139], [3.961135, 1.008583, 40.531703], [3.961135, 1.120249, 0.110239], [1.721865, 4.550344, 23.490599], [1.721865, 4.500715, 31.900912], [1.721865, 4.451086, 40.311225], [4.563365, 3.949341, 23.711077], [4.563365, 3.899712, 32.12139], [4.563365, 3.850083, 40.531703], [4.563365, 3.961749, 0.110239], [0.204695, -0.024815, 25.703416], [0.204695, -0.074444, 34.113729], [0.204695, -0.124073, 42.524042], [2.636805, 2.816685, 25.703416], [2.636805, 2.767056, 34.113729], [2.636805, 2.717427, 42.524042], [1.721865, 1.083026, 27.916233], [1.721865, 1.033397, 36.326546], [1.721865, 0.983768, 44.736859], [4.563365, 1.684029, 27.695756], [4.563365, 1.6344, 36.106069], [4.563365, 1.584771, 44.516382], [1.119635, 3.924526, 27.916233], [1.119635, 3.874897, 36.326546], [1.119635, 3.825268, 44.736859], [3.961135, 4.525529, 27.695756], [3.961135, 4.4759, 36.106069], [3.961135, 4.426271, 44.516382], [5.478305, 0.0, 21.49826], [5.478305, -0.049629, 29.908573], [5.478305, -0.099258, 38.318886], [5.478305, -0.148887, 46.729199], [3.046195, 2.791871, 29.908573], [3.046195, 2.742242, 38.318886], [3.046195, 2.692613, 46.729199], [0.0, -0.012408, 23.600838], [0.0, -0.062037, 32.011151], [0.0, -0.111666, 40.421464], [2.8415, 2.829092, 23.600838], [2.8415, 2.779463, 32.011151], [2.8415, 2.729834, 40.421464], [2.8415, 2.8415, 0.0], [0.0, -0.037222, 27.805994], [0.0, -0.086851, 36.216307], [0.0, -0.13648, 44.62662], [2.8415, 2.804278, 27.805994], [2.8415, 2.754649, 36.216307], [2.8415, 2.70502, 44.62662], [2.781448, -0.024815, 25.703416], [2.781448, -0.074444, 34.113729], [2.781448, -0.124073, 42.524042], [0.060052, 2.816685, 25.703416], [0.060052, 2.767056, 34.113729], [0.060052, 2.717427, 42.524042], [2.901552, 0.0, 21.49826], [2.901552, -0.049629, 29.908573], [2.901552, -0.099258, 38.318886], [2.901552, -0.148887, 46.729199], [5.622948, 2.791871, 29.908573], [5.622948, 2.742242, 38.318886], [5.622948, 2.692613, 46.729199]]}, "structure_after_relaxing_A": {"symbols": ["O", "O", "O", "O", "O", "O", "O", "O", "O", "O", "O", "O", "O", "O", "O", "O", "O", "O", "O", "O", "O", "O", "O", "O", "O", "O", "O", "O", "O", "O", "O", "O", "O", "Sn", "Sn", "Sn", "Sn", "Sn", "Sn", "Sn", "Sn", "Sn", "Sn", "Sn", "Ca", "Ca", "Ca", "Ca", "Ca", "Ca", "Ca", "Ca", "Ca", "Ca", "Ca", "O", "O", "O", "O", "O", "O", "O", "O", "O", "O", "O", "O", "O", "O", "O", "O", "O", "O", "O", "O", "O", "O", "O", "O", "O", "O", "O", "O", "O", "O", "O", "O", "O", "O", "O", "O", "O", "O", "O", "Hf", "Hf", "Hf", "Hf", "Hf", "Hf", "Hf", "Hf", "Hf", "Hf", "Hf", "Hf", "Hf", "Pb", "Pb", "Pb", "Pb", "Pb", "Pb", "Pb", "Pb", "Pb", "Pb", "Pb", "Pb", "Pb"], "cell": [[5.683, 0.0, 0.0], [0.0, 5.683, 0.0], [0.0, -0.161294, 48.831777]], "positions": [[1.135026, 1.526575, 48.552738], [1.146789, 1.685849, 7.40075], [1.148027, 1.681259, 15.209731], [3.988289, 1.155651, 8.234349], [3.984362, 1.150568, 16.053764], [1.706278, 4.384282, 48.561858], [1.694711, 4.527349, 7.40075], [1.696113, 4.52811, 15.228546], [4.536211, 3.997151, 8.234349], [4.533914, 3.997166, 16.060501], [0.567614, 0.205494, 1.961852], [0.590852, 0.222163, 9.771936], [0.580343, 0.225936, 17.593644], [2.313066, 3.028317, 1.960316], [2.250648, 3.063663, 9.771936], [2.251727, 3.043272, 17.587775], [1.148438, 1.687309, 4.32471], [1.146789, 1.685849, 12.143124], [1.080662, 1.72458, 19.946454], [3.987736, 1.152564, 3.476405], [3.988289, 1.155651, 11.309524], [3.985033, 1.168362, 19.136418], [1.698592, 4.528866, 4.324731], [1.694711, 4.527349, 12.143124], [1.624895, 4.473678, 19.902122], [4.543373, 3.993918, 3.473175], [4.536211, 3.997151, 11.309524], [4.479238, 4.029207, 19.150193], [5.088933, 5.45799, 5.86254], [5.092148, 5.460837, 13.680711], [3.439894, 2.616919, 5.864968], [3.432352, 2.619337, 13.680711], [3.326048, 2.819382, 21.54744], [0.019922, -0.023695, -0.018071], [0.0, -0.0, 7.817549], [-0.00252, 0.003444, 15.636724], [2.8415, 2.8415, 7.817549], [2.840205, 2.83534, 15.6355], [-0.003306, 0.001517, 3.909262], [0.0, 0.0, 11.726324], [-0.014952, 0.002559, 19.544366], [2.851038, 2.843057, 3.914988], [2.8415, 2.8415, 11.726324], [2.814621, 2.813488, 19.552831], [2.891085, 5.414877, 1.936409], [2.903618, 5.410851, 9.771936], [2.897365, 5.393692, 17.58049], [5.658424, 2.576484, 1.93384], [5.620882, 2.569351, 9.771936], [5.61496, 2.588397, 17.620211], [2.775609, 0.272267, 5.861129], [2.779382, 0.272149, 13.680711], [0.069554, 3.114848, 5.860739], [0.062118, 3.113649, 13.680711], [0.019042, 3.091112, 21.58607], [1.113845, 1.73391, 23.28422], [1.119635, 1.659215, 31.900912], [1.116543, 1.612687, 40.300309], [3.973682, 1.141626, 23.862283], [3.961135, 1.058212, 32.12139], [3.958954, 1.009494, 40.525087], [4.030618, 1.163756, 0.306229], [1.6562, 4.505139, 23.390546], [1.721865, 4.500715, 31.900912], [1.720313, 4.453395, 40.321198], [4.549061, 3.984405, 23.797502], [4.563365, 3.899712, 32.12139], [4.558899, 3.85518, 40.539668], [4.522211, 4.013233, 0.315227], [0.273619, -0.009573, 25.702161], [0.204695, -0.074444, 34.113729], [0.207471, -0.090056, 42.528348], [2.577564, 2.824715, 25.698071], [2.636805, 2.767056, 34.113729], [2.629451, 2.6844, 42.521053], [1.734014, 1.079104, 27.942893], [1.721865, 1.033397, 36.326546], [1.691337, 1.020053, 44.77359], [4.554416, 1.671475, 27.671527], [4.563365, 1.6344, 36.106069], [4.56404, 1.591156, 44.500816], [1.129086, 3.93144, 27.93755], [1.119635, 3.874897, 36.326546], [1.14621, 3.859674, 44.744352], [3.990635, 4.50463, 27.671941], [3.961135, 4.4759, 36.106069], [3.966714, 4.428757, 44.459077], [5.305456, -0.185558, 21.559566], [5.476216, -0.043974, 29.907329], [5.478305, -0.099258, 38.318886], [5.393747, -0.208121, 46.737543], [3.053764, 2.794752, 29.90661], [3.046195, 2.742242, 38.318886], [3.116302, 2.744264, 46.716327], [-0.017415, 0.041699, 23.607412], [0.0, -0.062037, 32.011151], [-0.001111, -0.109358, 40.424341], [2.863062, 2.846301, 23.588531], [2.8415, 2.779463, 32.011151], [2.839245, 2.73194, 40.422241], [2.824942, 2.807436, -0.025136], [0.013165, -0.02991, 27.803114], [0.0, -0.086851, 36.216307], [-0.012325, -0.127253, 44.632619], [2.83597, 2.802383, 27.796474], [2.8415, 2.754649, 36.216307], [2.853494, 2.709847, 44.624987], [2.802485, -0.033788, 25.736399], [2.781448, -0.074444, 34.113729], [2.778487, -0.102998, 42.513097], [0.039252, 2.849335, 25.697597], [0.060052, 2.767056, 34.113729], [0.060467, 2.712067, 42.525112], [2.802405, 0.093866, 21.567356], [2.904921, -0.05368, 29.914872], [2.901552, -0.099258, 38.318886], [2.865763, -0.179716, 46.707418], [5.621202, 2.793459, 29.908327], [5.622948, 2.742242, 38.318886], [5.655791, 2.729996, 46.705193]]}}, "run_times": ["r²SCAN relaxation of a strained layer in the DFT code, 4 runs (20 atoms): 38 to 114 s each on 16 vCPUs (AMD EPYC, Intel Xeon).", "r²SCAN bands and permittivity of a strained layer in the DFT code, 2 runs (20 atoms): 147 to 162 s each on 16 vCPUs (AMD EPYC).", "r²SCAN, HSE06, dielectric-dependent hybrid and spin–orbit levels of a strained layer in the DFT code, 2 runs (20 atoms): 185 to 210 s each on 16 vCPUs (AMD EPYC).", "r²SCAN relaxation of the superlattice (120 atoms): 347 s on 16 vCPUs (Intel Xeon)."]}